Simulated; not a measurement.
{"formula": "Tl2MnCl4", "space_group": "P2_1/m", "property": "effective masses", "method": {"name": "r²SCAN+U+rVV10 without spin–orbit coupling or phonons, as the bare bands' conductivity masses, averaged over each edge's carriers at 300 K", "program": "The DFT code and BoltzTraP2 26.3.1", "known_error": "We have no test on magnets, whose masses depend strongly on the functional and the U."}, "notes": ["A carrier's mass is the harmonic mean over directions.", "The distance to the next band is the least at one k-point, among the states within 0.1 eV of the edge.", "Spin–orbit coupling on its heavy atoms can change the masses markedly.", "The moments are held in their order, which a real crystal may have lost at 300 K. Another order, even of nearly the same energy, can halve or double a heavy mass.", "These masses can depend strongly on the U, and with the same U two codes differed by a quarter in one of our tests. Real carriers in such a crystal may hop as small polarons, which are left out.", "Coordinates of k are in the reciprocal axes of the conventional cell.", "The remaining notes are on the crystal's structure and ground state.", "In our tests on five chlorides and bromides, the gap in r²SCAN with a U was up to 1.5 eV too narrow.", "With spin–orbit coupling a gap in r²SCAN+U+rVV10 is usually too narrow, so it needn't be nearer the real one than the gap without.", "r²SCAN+U+rVV10 can choose the wrong magnetic order, or give one to a crystal that really has none."], "caution": "Some of these results are doubtful; see the notes after them.", "values": {"electron_mass_mₑ": 0.63, "electron_masses_by_direction_mₑ": {"along b": 0.54, "at 17° from [10−1]": 0.61, "at 2° from [101]": 0.8}, "electron_density_of_states_mass_mₑ": 0.98, "effective_density_of_conduction_states_at_300_K_per_cm3": 2.4e+19, "conduction_bottom_at": "near k = (0.5, 0.33, 0)", "distance_to_the_next_conduction_band_of_its_spin_eV": 0.14, "hole_mass_mₑ": 2.9, "hole_masses_by_direction_mₑ": {"along b": 1.1, "at 6° from the normal to the ab plane": 9.8, "at 6° from a": 49}, "hole_density_of_states_mass_mₑ": 8.0, "effective_density_of_valence_states_at_300_K_per_cm3": 5.6e+20, "valence_top_at": "Γ", "distance_to_the_next_valence_band_of_its_spin_eV": 0.02}, "structure": {"cell": {"a": 6.719, "b": 6.985, "c": 9.163, "beta": 110.58}, "sites": [["Tl", "2e", 0.1851, 0.25, 0.0301], ["Tl", "2e", 0.3015, 0.25, 0.5826], ["Mn", "2e", 0.7915, 0.25, 0.2181], ["Cl", "2e", 0.5578, 0.25, 0.3554], ["Cl", "2e", 0.6163, 0.25, 0.9444], ["Cl", "4f", -0.0292, 0.4904, 0.7132]], "relaxed_in": "r²SCAN+U+rVV10 (U = 1.7 eV on Mn)", "starting_structure": "a calculated one from the Alexandria database"}, "ground_state": {"method": "r²SCAN+U+rVV10", "program": "dft", "energy_above_hull_meV_per_atom": 57, "magnetic_order": "antiferromagnetic"}, "notes_on_the_results": {"notes": ["HSE06 puts the valence top at zone-boundary point k = (0, 0.5, 0.5), so the holes' masses may differ from these."]}, "run_times": {"this_property": ["r²SCAN+U+rVV10 single point with band energies, 6 runs (14 atoms, 96 k-points, spin-polarised): from 28 s (bands at 1 k-point) to 1.8 min (bands at 320 k-points) on 16 vCPUs, summing to 5.3 min.", "BoltzTraP2, band interpolation and Boltzmann transport (14 atoms, 12 bands, 553 irreducible k-points): 8 s on 4 vCPUs (AMD EPYC).", "Together these used 85 vCPU-minutes."]}}